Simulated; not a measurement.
{"formula": "Sr2MgWO6", "space_group": "C2/m", "property": "spin–orbit splittings at the band edges", "method": {"name": "r²SCAN with spin–orbit coupling", "program": "dft", "known_error": "In our tests on 11 semiconductors with no atom heavier than tellurium, r²SCAN's split-off energies were typically 5% under the measured ones (in Carrier and Wei, arXiv:cond-mat/0403409), while its gaps are usually too narrow, and its spin splittings have had only one test against measurement (Sakano et al., arXiv:1205.3005)."}, "notes": ["The bands, and so the gap, were made self-consistent with spin–orbit coupling, with no atom moved.", "The crystal has an inversion, which with time reversal keeps every level twofold, so no band's spins are split.", "Coordinates of k are in the reciprocal axes of the conventional cell.", "The remaining notes are on the crystal's structure and ground state.", "In a wide-gap oxide of Ti, V, Nb, Ta, Mo or W, the gap in r²SCAN is typically 0 to 15% below the measured edge of absorption, by our tests."], "structure": {"cell": {"a": 9.676, "b": 5.587, "c": 5.618, "beta": 125.43}, "sites": [["Sr", "4i", 0.2502, 0, 0.7478], ["Mg", "2a", 0, 0, 0], ["W", "2d", 0, 0.5, 0.5], ["O", "4i", 0.2593, 0, 0.2106], ["O", "8j", 0.0253, 0.2582, 0.2852]], "relaxed_in": "r²SCAN", "starting_structure": "a calculated one from the Alexandria database"}, "values": {"r²SCAN_gap_without_the_coupling_eV": 3.45, "r²SCAN_gap_with_the_coupling_eV": 3.43, "valence_top_at": "near k = (0.5, 0, 0)", "conduction_bottom_at": "zone-boundary point k = (1, 0, 0)", "valence_spin_splitting_meV": 0, "valence_spin_splitting_coefficient_α_eV_Å": 0, "conduction_spin_splitting_meV": 0, "conduction_spin_splitting_coefficient_α_eV_Å": 0}, "measured": ["Measured on Sr2MgWO6 (I4/m): optical gap 3.6 eV (at room temperature, from the onset of optical absorption).", "Measured on Sr2MgWO6 (I4/m): optical gap 3.6 eV (onset of absorption, approximate).", "Measured on Sr2MgWO6 (phase not stated): optical gap 3.6 eV (absorption onset, approximate)."], "ground_state": {"method": "r²SCAN", "program": "dft", "energy_above_hull_meV_per_atom": 0, "magnetic_order": "none"}, "notes_on_the_results": {"notes": ["Without the coupling, neither edge is a threefold level that lies clear of the other bands, so no split-off energy is given."]}, "run_times": {"this_property": ["r²SCAN+SOC single point with band energies (10 atoms, 4×4×4 k-mesh, with a search for the band edges over many further k-points): 13 s on 16 vCPUs (AMD EPYC)."]}}